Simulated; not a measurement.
{"formula": "BaSb2B4O12", "space_group": "C2/c", "property": "vacancy", "of": {"defect": "B vacancy", "site": ["B", "8f", 0.1175, 0.0273, 0.8915], "charge": 0}, "method": {"name": "r²SCAN supercell, relaxed in a fixed cell", "program": "dft", "known_error": "In 25 pure metals the vacancy's energy was 0.3 eV from the measured one on average and up to 1.1 eV off, and five vacancies other than O's in compounds with a gap were 0.2 to 1.1 eV too low; no alloy or metallic compound was checked, and of magnetic compounds only two oxides, whose O vacancies were 0.3 and 0.9 eV too high."}, "notes": ["It is in a supercell of 114 atoms that repeats every 11.9 Å.", "In the compound the chemical potential of B is at most its element's, and wherever it is lower, the vacancy costs less by as much.", "Only the neutral defect was calculated, though in a crystal with a gap a charged one may cost less.", "An element's sites are numbered in the order in which the structure lists them.", "The values leave out spin–orbit coupling.", "The remaining notes are on the crystal's structure and ground state.", "The gap in r²SCAN is typically 20 to 30% too narrow, by our tests."], "structure": {"cell": {"a": 6.982, "b": 11.857, "c": 11.108, "beta": 102.64}, "sites": [["Ba", "4e", 0, 0.5339, 0.25], ["Sb", "4c", 0.25, 0.25, 0], ["Sb", "4e", 0, 0.1924, 0.25], ["B", "8f", 0.1175, 0.0273, 0.8915], ["B", "8f", 0.1482, 0.1719, 0.6203], ["O", "8f", 0.0279, 0.2617, 0.5872], ["O", "8f", 0.0768, 0.0621, 0.6232], ["O", "8f", 0.1531, 0.3186, 0.3423], ["O", "8f", 0.1627, 0.0768, 0.3543], ["O", "8f", 0.1939, 0.1824, 0.1486], ["O", "8f", 0.2255, 0.4049, 0.0624]], "relaxed_in": "r²SCAN", "starting_structure": "a measured one from the Crystallography Open Database"}, "values": {"formation_energy_with_its_atom_put_in_its_element_eV": 9.13, "the_same_with_no_atom_moved_eV": 11.26, "element_as": "α-rhombohedral B (space group R-3m)", "change_of_net_moment_muB": 1.0}, "ground_state": {"method": "r²SCAN", "program": "dft", "energy_above_hull_meV_per_atom": 0, "magnetic_order": "none"}, "notes_on_the_results": {"notes": ["Of the sites that DFT relaxed, the cheapest is B1.", "Relaxing moves the nearest atoms: 3 O by 0.05 to 0.56 Å outwards. That counts only the distance from the site, and the whole move is up to 2.14 Å. The distances that shorten by 0.4 Å or more, to under 3.6 Å, are 1 B–O from 2.85 to 1.49 Å, 1 O–O from 2.30 to 1.31 Å, 1 Ba–O from 4.70 to 2.91 Å, 1 Ba–O from 3.56 to 3.13 Å, 1 O–Sb from 4.19 to 2.96 Å, 1 B–B from 3.44 to 2.62 Å and 13 more, which may include new bonds.", "The crystal's gap in r²SCAN is 4.34 eV, and the vacancy leaves 5.0 electrons in it, about 0.4 eV above the valence band, and 1.0 electrons in it, about 1.0 eV above the valence band, and 1.0 empty states in it, about 2.8 eV above the valence band, and 2.0 empty states in it, about 3.7 eV above the valence band. Further filled levels lie up to about 0.2 eV above the valence band.", "A learned potential (PET-OMat) gave DFT its first guesses. It also pushed the atoms around this vacancy to look for other minima, and the lowest that it reached in that way led DFT to the form that counts. Such a search can miss a still lower one. 12 further starting structures for DFT had a new bond between two of the vacancy's anions, or one anion moved into the empty site. Those gave no clearly lower form. Also relaxed: B1 from a starting structure with bonded anions, 0.33 eV higher (its largest move is O's 1.29 Å, its shortest new contact is O–O at 1.30 Å and its highest filled level lies about 1.3 eV above the valence band); B2 from a pushed guess, 0.43 eV higher (its largest move is O's 0.69 Å, its shortest new contact is O–O at 1.46 Å and its highest filled level lies about 0.8 eV above the valence band); B1 from the undistorted crystal, 0.44 eV higher (its largest move is O's 0.68 Å, its shortest new contact is O–O at 1.46 Å and its highest filled level lies about 0.8 eV above the valence band); B2 from a starting structure with an anion in the empty site, 0.75 eV higher; B2 from a starting structure with bonded anions, 0.90 eV higher; B1 from a starting structure with bonded anions, 1.16 eV higher; B1 from a starting structure with an anion in the empty site, 1.58 eV higher; B2 from a starting structure with an anion in the empty site, 1.67 eV higher; B1 from a starting structure with an anion in the empty site, 1.79 eV higher; B2 from a starting structure with bonded anions, 1.81 eV higher; B2 from a starting structure with an anion in the empty site, 2.24 eV higher."]}, "run_times": {"this_property": ["The learned potential PET-OMat, relaxations of a supercell with a vacancy (113 atoms, 2 defect positions): 5.0 min on 16 vCPUs (AMD EPYC).", "r²SCAN relaxation in a fixed cell, 33 runs (4 k-points): from 29 s (114 atoms, 6 steps) to 2.2 min (113 atoms, 20 steps) on 16 vCPUs (AMD EPYC), summing to 34 min.", "r²SCAN single point, 30 runs: from 14 s (38 atoms, 48 k-points) to 2.0 min (113 atoms, 16 k-points, spin-polarised) on 16 vCPUs (AMD EPYC), summing to 19 min.", "r²SCAN single point (38 atoms, 12 k-points): 16 s on 4 vCPUs (Intel Xeon).", "Together these used 15 vCPU-hours.", "Its runs, timed or not, include those on the perfect crystal, but not any shared ones behind its element's energy."]}}